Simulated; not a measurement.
{"property": "formation energy and charge levels of a defect in a 2D semiconductor or insulator", "host": "monolayer InSe (GaSe type)", "formula": "InSe", "defect": "Cd on a site of In", "symbol": "Cd_In", "series": ["Atoms on a site of In, in monolayer InSe, with what is put in changing", "Monolayers with Cd on the site of a cation, with the host changing"], "method": "Plane-wave PAW DFT in our DFT code, on a free-standing monolayer that repeats only in its plane, with no symmetry and no vibrations. r²SCAN+rVV10 made 60 rough relaxations in a cell of 36 sites at one k-point, from different sites, remade bonds, random moves and net spins, and from the lowest neutral shapes among 120 relaxations in the learned potential PET-MAD and in another. r²SCAN+rVV10 relaxed the lowest few at each charge in the main cell of 144 sites at Γ, and HSE06, which has no dispersion here, relaxed the lowest few of those, and each charge's shape at the next. r²SCAN+rVV10 also tried HSE06's lowest. rev-vdW-DF2 relaxed only r²SCAN+rVV10's lowest, or failing that HSE06's. Each of these three functionals has its own lattice, which is held. Forces were brought under 0.025 eV/Å. The charges from −2 to +2 were tried. The screened hybrid is a single point on HSE06's structure. It is r²SCAN with a share of exact exchange that follows the sheet's calculated screening, from 14% at short range to 100% at long range. Spin–orbit coupling is only in the values that name it, which are single points with any moment along the normal. Each listed charge's lowest state in the main cell was tested by our DFT code's search for lower electronic states. A charged cell is corrected to a lone defect by our own form of the dielectric-slab correction (after Komsa and others, Phys. Rev. X 4, 031044), with r²SCAN+rVV10's static polarisabilities and the far atoms' potentials.", "lab_check_and_known_error": "This kind missed its lab check for levels, sites and ionisation energies, and passed it for the type of doping. The levels were measured by tunnelling in Mo and W dichalcogenides on substrates, while these sheets are free, and are themselves uncertain by 0.1 to 0.35 eV. With spin–orbit shifts added, HSE06's one-electron levels missed 21 measured depths by 0.30 eV on average (14% of the gap, against a mark of 10%), mostly by being shallower, and ordered 87% of clearly different pairs rightly. Its charge transition levels missed 12 by 0.29 eV (15%), the screened hybrid's by 0.27 (14%), and both ordered only 55% rightly. HSE06 had the measured type of doping in 24 of 26 cases, and the site, shape or spin in 10 of 14, some of them measured on thicker crystals, and two hosts' ionisation energies missed by 3% on average. Before doubtful measurements were set aside those were 25 of 29, 10 of 15 and, for three hosts, 6%. No formation energy was checked against a measurement. In r²SCAN+rVV10, and mostly in Mo and W dichalcogenides, a cell about twice as large moved formation energies and levels by 0.02 eV on average (under 1% of the mean energy or gap), though a shallow carrier's can move by 0.2. In that functional VASP repeated 49 formation energies to 0.02 eV on average (0.7% of their mean size), and 99 levels to under 0.01 eV (0.3% of the gap). In 59 cases from across this kind, a search with three times the starts found an HSE06 state that was over 0.1 eV lower (4% of a typical gap) at 10 of 195 charges, by up to 0.85 eV, though at none in a Mo or W dichalcogenide.", "definitions": "A defect counts as named while its guests stay near their sites and no other atom leaves its own by most of a bond. Other defects of the same atoms, such as swaps, weren't searched in full. Charge transition levels are thermodynamic, between the lowest shapes and spins found at each charge, and include the weakly screened energy of charging a sheet in vacuum. Of the band gaps, only the screened hybrid's and G₀W₀'s have that energy too, so a level just beyond another method's edge (a negative depth) can be inside a free sheet's gap. The screened hybrid's depths can be a few tenths of an eV too large, as its gap is mostly wider than G₀W₀'s and lacks spin–orbit coupling. A substrate or a dielectric would narrow the gap, and make donors and acceptors shallower. A carrier spreads over the cell if its mean weight on the outer half of the atoms is over 60% of that on all. A charge that is only such a carrier isn't counted, and a method that doesn't hold a charge has no value for its levels. A defect that is positive at mid-gap acts as a donor, and one that is negative as an acceptor, while a neutral one may still be a deep trap. There two charges are given where a level lies within 0.1 eV, and a neutral defect's spread carrier counts as given up. The screening length is 2π times the in-plane polarisability. One-electron levels are Kohn–Sham eigenvalues above that method's valence band, aligned by the far atoms with no charge correction. They're among the ten bands on either side of the last filled one, less those that spread over the cell. Without spin or spin–orbit coupling each holds two electrons. HSE06's solid reservoirs have r²SCAN+rVV10's cells, which are scaled to its own minimum unless they hold layers, chains or molecules. In a limit that is rich in one of the host's elements, the monolayer sets the other's, and no further compound is considered. A method in which the monolayer is unstable against its elements has no such limits. Heights count from the bent sheet, and nearest atoms are in Å from the defect's middle, with z along the normal. Moments are Hirshfeld's. A small v is a vacancy.", "notes": ["At the charge +2, r²SCAN+rVV10 didn't hold a further hole at the defect.", "At the charge -2, r²SCAN+rVV10 didn't hold a further electron at the defect."], "host_values": {"lattice_constants_Å": {"HSE06": [4.039], "r²SCAN+rVV10": [4.007], "rev-vdW-DF2": [4.049]}, "bonds_in_HSE06_Å": {"In–Se": [2.65], "In–In": [2.8]}, "band_gap_eV": {"HSE06": 2.27, "screened hybrid": 3.18, "r²SCAN+rVV10": 2.07, "rev-vdW-DF2": 1.46, "r²SCAN+rVV10 with spin–orbit coupling": 2.05, "G₀W₀ from r²SCAN, on HSE06's structure": 3.02}, "valence_band_from_the_vacuum_eV": {"HSE06": -6.43, "screened hybrid": -6.95, "r²SCAN+rVV10": -6.27, "rev-vdW-DF2": -6.16, "r²SCAN+rVV10 with spin–orbit coupling": -6.24}, "static_screening_length_in_r²SCAN+rVV10_Å": 40.1, "carriers_trapped_by_the_perfect_sheet": {"about": "In the same cells and methods, the sheet with no defect was searched for a pair of holes or of electrons that traps itself, from joined atoms and broken bonds, and in HSE06 for a single carrier, from a few distortions. A positive depth means that they are lower trapped than in the band, and a negative one that the state is metastable. No barrier to trapping was calculated, and none of this was checked against a measurement.", "states": [{"carriers": "a hole", "structure_in_HSE06": "No bond is made or broken. The largest moment is 0.09 μB, on Se.", "transition": "(+1/0)", "above_the_valence_band_eV": {"HSE06": -0.24, "screened hybrid": 0.2}}, {"carriers": "two holes", "structure_in_HSE06": "One In lies 1.09 Å outwards from a site of In, with 3 Se at 2.52 Å. One In lies 1.09 Å outwards from a site of In, with 3 Se at 2.52 Å. Those two sites are 2.80 Å apart, one above the other.", "transition": "(+2/0)", "above_the_valence_band_eV": {"HSE06": -0.41, "screened hybrid": -0.05, "r²SCAN+rVV10": -0.74}}]}, "formation_energy_eV_per_formula_unit": {"HSE06": -1.29, "r²SCAN+rVV10": -1.2, "rev-vdW-DF2": -0.89}}, "formation_energy_when_neutral_eV": {"from hcp Cd and solid In (I4/mmm)": {"HSE06": 1.01, "r²SCAN+rVV10": 1.08, "rev-vdW-DF2": 0.89}, "on the two limits": "They are lower bounds, since a guest's own compounds with the host's elements may form first, which can raise them by several eV.", "In-rich, with Cd from hcp Cd": {"HSE06": 1.01, "r²SCAN+rVV10": 1.08, "rev-vdW-DF2": 0.89}, "Se-rich, with Cd from hcp Cd": {"HSE06": -0.28, "r²SCAN+rVV10": -0.12, "rev-vdW-DF2": 0.0}}, "charge_with_the_Fermi_level_at_mid_gap": {"HSE06": "-1", "screened hybrid": "-1", "r²SCAN+rVV10": "-1", "rev-vdW-DF2": "0 or -1"}, "charges_stable_within_the_gap": {"HSE06": [1, 0, -1], "screened hybrid": [1, 0, -1]}, "charge_transition_levels": [{"transition": "(+1/0)", "from_the_vacuum_eV": {"HSE06": -5.77, "screened hybrid": -5.99, "r²SCAN+rVV10": -6.11, "rev-vdW-DF2": -6.06, "r²SCAN+rVV10 with spin–orbit coupling": -6.11}, "above_the_valence_band_eV": {"HSE06": 0.67, "screened hybrid": 0.95, "r²SCAN+rVV10": 0.16, "rev-vdW-DF2": 0.1, "r²SCAN+rVV10 with spin–orbit coupling": 0.13}, "below_the_conduction_band_eV": {"HSE06": 1.6, "screened hybrid": 2.23, "r²SCAN+rVV10": 1.91, "rev-vdW-DF2": 1.36, "r²SCAN+rVV10 with spin–orbit coupling": 1.92}}, {"transition": "(0/-1)", "from_the_vacuum_eV": {"HSE06": -5.44, "screened hybrid": -5.5, "r²SCAN+rVV10": -5.46, "rev-vdW-DF2": -5.46, "r²SCAN+rVV10 with spin–orbit coupling": -5.45}, "above_the_valence_band_eV": {"HSE06": 1.0, "screened hybrid": 1.45, "r²SCAN+rVV10": 0.81, "rev-vdW-DF2": 0.69, "r²SCAN+rVV10 with spin–orbit coupling": 0.79}, "below_the_conduction_band_eV": {"HSE06": 1.27, "screened hybrid": 1.73, "r²SCAN+rVV10": 1.26, "rev-vdW-DF2": 0.77, "r²SCAN+rVV10 with spin–orbit coupling": 1.26}}], "agreement_of_the_methods": "HSE06, r²SCAN+rVV10 and rev-vdW-DF2 agree on the sign of the formation energy from the elements, and span 0.19 eV, or 18% of the largest. HSE06, screened hybrid, r²SCAN+rVV10 and rev-vdW-DF2 agree on its charge at mid-gap, though a level lies close to there. From the vacuum, the 4 functionals' (+1/0) levels span 0.34 eV, or 15% of HSE06's gap. From the vacuum, the 4 functionals' (0/-1) levels span 0.06 eV, or 3% of HSE06's gap.", "states": [{"charge": 1, "method": "HSE06", "net_spin_μB": 0, "structure": "One Cd lies 1.16 Å outwards from a site of In, with 3 Se at 2.56 Å. From it, that site's other neighbours are 1 In at 4.95 Å.", "Bader_charges_e": ["Cd +0.76"], "one_electron_levels_in_the_gap_eV": {"HSE06": ["2.12: empty, 56% on Se, 43% on In"], "r²SCAN+rVV10 with spin–orbit coupling": ["1.71 (×2): empty"]}, "charge_correction_eV": 0.71, "nearest_atoms": ["Cd 0.00 0.00 2.53", "Se 2.21 -1.27 2.80", "Se 0.00 2.55 2.79", "Se -2.21 -1.27 2.79", "In 0.00 0.00 -2.41", "In -2.03 -3.54 1.48", "In -2.06 3.53 1.47", "In 2.02 -3.54 1.48", "In 2.05 3.53 1.48", "In -4.08 0.02 1.48", "In 4.08 0.02 1.48"]}, {"charge": 0, "method": "HSE06", "net_spin_μB": 1, "structure": "One Cd lies 0.25 Å outwards from a site of In, with 3 Se at 2.62 Å and 1 In at 3.07 Å.", "largest_moments_μB": ["In 0.29", "Cd 0.15", "Se 0.11", "Se 0.11", "Se 0.11", "Se 0.06", "Se 0.06"], "Bader_charges_e": ["Cd +0.61"], "one_electron_levels_in_the_gap_eV": {"HSE06": ["0.16: up, filled, 62% on Se, 30% on In, 8% on Cd", "1.11: down, empty, 51% on Se, 33% on In, 16% on Cd"], "r²SCAN+rVV10 with spin–orbit coupling": ["0.15: filled", "0.61: empty"]}, "nearest_atoms": ["Cd 0.00 0.00 1.69", "Se 2.11 -1.21 2.67", "Se -2.11 -1.21 2.67", "Se 0.00 2.43 2.67", "In 0.00 0.00 -1.38", "In -2.04 3.53 1.45", "In -4.08 0.00 1.45", "In -2.04 -3.53 1.45", "In 2.04 3.53 1.45", "In 2.04 -3.53 1.45", "In 4.08 0.01 1.45"], "next_states_found": [{"higher_by_eV": {"HSE06": 0.72}, "net_spin_μB": 1, "structure": "One In lies 1.98 Å outwards from a site of In, with 3 Se at 2.66 Å. One Cd lies 1.03 Å outwards from a site of In, with 3 Se at 2.56 Å. Those two sites are 2.80 Å apart, one above the other."}]}, {"charge": -1, "method": "HSE06", "net_spin_μB": 0, "structure": "One Cd lies 0.08 Å outwards from a site of In, with 3 Se at 2.70 Å and 1 In at 2.76 Å.", "Bader_charges_e": ["Cd +0.53"], "one_electron_levels_in_the_gap_eV": {"HSE06": ["0.09 (×2): filled, 66% on Se, 34% on In", "0.38: filled, 60% on Se, 28% on In, 12% on Cd"], "r²SCAN+rVV10 with spin–orbit coupling": ["0.09 (×4): filled", "0.37 (×2): filled"]}, "charge_correction_eV": 0.68, "nearest_atoms": ["Cd 0.00 0.00 1.53", "In 0.00 0.00 -1.23", "Se 0.00 2.40 2.77", "Se 2.08 -1.20 2.77", "Se -2.08 -1.20 2.77", "In -1.97 3.47 1.44", "In 2.02 -3.44 1.44", "In 1.97 3.47 1.44", "In -3.99 -0.03 1.44", "In -2.03 -3.44 1.44", "In 3.99 -0.03 1.44"]}], "run_times": ["r²SCAN+rVV10 single point in our DFT code (36 atoms): 12 s on 4 vCPUs (AMD EPYC).", "r²SCAN+rVV10 rough relaxations of the search, up to eight in turn, in our DFT code, 16 runs (36 atoms): 38 to 1,084 s each on 4 vCPUs (AMD EPYC, Intel Xeon).", "relaxations with a learned potential, and not DFT (36 atoms): 3 s on one shared H100.", "relaxations with the learned potential PET-MAD, and not DFT (36 atoms): 73 s on 16 vCPUs (AMD EPYC).", "r²SCAN+rVV10 single point in our DFT code, 5 runs (144 atoms): 79 to 263 s each on 16 vCPUs (AMD EPYC).", "r²SCAN+rVV10 relaxation in our DFT code, 5 runs (144 atoms): 128 to 498 s each on 16 vCPUs (AMD EPYC, Intel Xeon).", "HSE06 single point in our DFT code (144 atoms): 15 s on one H200.", "HSE06 relaxation in our DFT code, 7 runs (144 atoms): 14 to 32 s each on one H200.", "HSE06 search for a lower electronic state in our DFT code, 3 runs (144 atoms): 53 to 67 s each on one H200.", "r²SCAN+rVV10 search for a lower electronic state in our DFT code, 3 runs (144 atoms): 361 to 646 s each on 16 vCPUs (AMD EPYC).", "screened hybrid single point in our DFT code (144 atoms): 53 s on one H200.", "screened hybrid single point with a search for a lower electronic state in our DFT code, 3 runs (144 atoms): 76 to 172 s each on one H200.", "rev-vdW-DF2 single point in our DFT code (144 atoms): 48 s on 16 vCPUs (AMD EPYC).", "rev-vdW-DF2 relaxation with a search for a lower electronic state in our DFT code, 3 runs (144 atoms): 127 to 354 s each on 16 vCPUs (AMD EPYC).", "r²SCAN+rVV10 spin–orbit single point in our DFT code (144 atoms): 18 s on one H200.", "r²SCAN+rVV10 spin–orbit single point with a search for a lower electronic state in our DFT code, 3 runs (144 atoms): 20 to 52 s each on one H200."]}